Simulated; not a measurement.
{"formula": "La3Au4Zn4", "space_group": "Immm", "property": "Bader charges", "method": {"name": "r²SCAN, with Bader's analysis of the density", "program": "our DFT code", "known_error": "In our tests on over 100 crystals, our DFT code's and VASP's mean charges of an element differed by 0.01 e in the median, and by about 0.3 e at most, in perchlorates, where our DFT code's match a calculation with all the electrons."}, "notes": ["Sites are numbered by element in the order of the structure's list, and are given only where an element's atoms differ by 0.05 e or more.", "A Bader charge is not an oxidation state: in a salt it's usually smaller, and in an alloy it also counts how the atoms share the space.", "Our own script averages the atoms' charges, and gives any maximum of the density on a bond between two like atoms of a non-metal or metalloid to those atoms.", "Electrons between the atoms, as in an electride, count as an atom's unless the density has a maximum there.", "The values leave out spin–orbit coupling."], "structure": {"cell": {"a": 3.983, "b": 4.479, "c": 27.557}, "sites": [["La", "2a", 0, 0, 0], ["La", "4j", 0.5, 0, 0.3519], ["Au", "4i", 0, 0, 0.4485], ["Au", "4j", 0.5, 0, 0.1926], ["Zn", "4i", 0, 0, 0.2537], ["Zn", "4j", 0.5, 0, 0.0978]], "relaxed_in": "r²SCAN", "starting_structure": "a calculated one from the Alexandria database"}, "values": {"mean_charges_e": {"La": 1.6, "Au": -1.25, "Zn": 0.05}, "charges_of_unlike_sites_e": {"Au1": -1.21, "Au2": -1.29, "Zn1": 0.23, "Zn2": -0.14}, "mean_basin_volumes_Å3": {"La": 22.6, "Au": 27.4, "Zn": 17.1}}, "ground_state": {"method": "r²SCAN", "program": "our DFT code", "energy_above_hull_meV_per_atom": 5, "magnetic_order": "none"}, "run_times": {"this_property": ["Our DFT code, r²SCAN single point with Bader charges (11 atoms, 400 k-points): 29 s on 16 vCPUs (Intel Xeon)."]}}